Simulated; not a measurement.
{"formula": "Cs2ZnGe3Te8", "space_group": "P2_12_12_1", "property": "a calculation that gave no result", "of": "relaxed structure and ground state", "method": {"name": "HSE06", "program": "VASP 6.6.1", "in_general": "The crystal is relaxed with density functional theory in VASP, a plane-wave PAW code, using HSE06, a hybrid functional with a quarter of exact exchange at short range, with spin. DFT starts from a learned potential's guess (PET-MAD or PET-OMat) where that lies near the starting structure, and from the starting structure too where the guess goes far. A few collinear magnetic orders are tried wherever a moment survives, and the relaxation keeps the starting symmetry unless such an order lowers it. All this is at 0 K, for perfectly ordered crystals, without zero-point energy, spin–orbit coupling, a Hubbard U or long-range dispersion forces. VASP gives the energies, forces and stresses, and our own optimiser moves the atoms and the cell, with the stress corrected for the finite cutoff."}, "notes": ["Its times may leave out other runs that it had begun."], "structure": {"relaxed_in": null, "starting_structure": "a measured one from the Crystallography Open Database", "before_relaxation": {"space_group": "P2_12_12_1", "cell": {"a": 8.134, "b": 13.114, "c": 18.826}, "sites": [["Cs", "4a", 0.2474, 0.1158, 0.4498], ["Cs", "4a", 0.2467, 0.8198, 0.3487], ["Zn", "4a", 0.0118, 0.0002, 0.1543], ["Ge", "4a", 0.004, 0.5141, 0.847], ["Ge", "4a", 0.2366, 0.57, 0.517], ["Ge", "4a", 0.2428, 0.5558, 0.1761], ["Te", "4a", 0.0087, 0.8841, 0.5472], ["Te", "4a", 0.0134, 0.8905, 0.7621], ["Te", "4a", 0.0201, 0.1203, 0.268], ["Te", "4a", 0.0296, 0.1245, 0.0426], ["Te", "4a", 0.2394, 0.3754, 0.5457], ["Te", "4a", 0.2402, 0.3736, 0.3427], ["Te", "4a", 0.2434, 0.1342, 0.6518], ["Te", "4a", 0.2457, 0.3614, 0.1473]]}}, "notes_on_the_results": {"notes": ["The cell is over our size limit for HSE06 in VASP, which counts its volume, electrons and k-points."]}, "run_times": {"this_calculation": ["The learned potential PET-MAD, first guess at the structure, which DFT may not use (56 atoms): 23 s on 4 vCPUs (AMD EPYC).", "VASP, r²SCAN single point, 2 runs (56 atoms): 25 min (4 k-points, spin-polarised, light settings) and 32 min (16 k-points) on 16 vCPUs (Intel Xeon).", "The learned potential PET-OMat, finite-difference Hessian to precondition DFT's relaxation, 2 runs (56 atoms): 15 to 24 s each on 4 vCPUs.", "VASP, r²SCAN relaxation, 2 runs (56 atoms): 52 min (12 k-points, 3 steps) and 3.6 h (6 k-points, 10 steps) on 32 vCPUs.", "Together these used 158 vCPU-hours."]}}